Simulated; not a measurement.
{"formula": "RbOsCl6", "space_group": "R-3m", "property": "magnetic ground state among collinear orders", "method": {"name": "r²SCAN+rVV10", "program": "dft", "known_error": "On insulators without a U in our tests, it told rightly whether a magnet has a net moment or is an antiferromagnet in 124 of 135, missed measured ordered moments by 0.4 μB on average, and gave an order to 9 of 22 that really have none. Its competing phases and elements may have used any of our builds. Put on one zero, their energies agreed within 0.13 meV per atom in nine of ten, but about one magnetic run in fifty ended in another state."}, "notes": ["The moments are spins alone, and a site's is that within a sphere whose radius is about 0.4 of its atom's shortest bond. That holds only a third to three quarters of a 4d or 5d ion's spin.", "The values with spin–orbit coupling rest on a further run, with no atom moved and the spins started along c. All the others leave it out.", "Without a U, the gap in r²SCAN+rVV10 of a compound with moments on an open d shell can be several times too narrow.", "With spin–orbit coupling a gap in r²SCAN+rVV10 is usually too narrow, so it needn't be nearer the real one than the gap without.", "The magnetic orders were compared without spin–orbit coupling, which is strong on Os, and can change which is lowest."], "caution": "Some of these results are doubtful; see the notes after them.", "values": {"magnetic_order": "antiferromagnetic", "kind_of_order_is_decided_in_this_method": true, "net_moment_μB_per_formula_unit": 0.0, "site_moments_μB": {"Os": [1.6, -1.6], "Cl": [0.09, -0.09]}, "with_spin_orbit": {"sizes_of_spin_moments_μB": {"Os": 1.54}}, "without_it_on_the_same_k_points": {"sizes_of_spin_moments_μB": {"Os": 1.6}}, "list_of_orders": [{"order": "the ground state's order (spins opposed in all of the Os–Os pairs at 6.11 Å)", "energy_meV_per_magnetic_atom": -31}, {"order": "spins opposed in 2/3 of the Os–Os pairs at 6.11 Å", "energy_meV_per_magnetic_atom": -21}, {"order": "spins opposed in 1/3 of the Os–Os pairs at 6.11 Å", "energy_meV_per_magnetic_atom": -10.9}, {"order": "parallel spins", "energy_meV_per_magnetic_atom": 0}]}, "structure": {"cell": {"a": 9.405, "c": 8.381}, "sites": [["Rb", "3a", 0, 0, 0], ["Os", "3b", 0, 0, 0.5], ["Cl", "18h", 0.1152, 0.8848, 0.6598]], "relaxed_in": "r²SCAN+rVV10", "starting_structure": "a calculated one, made by putting other elements into a structure from the Materials Project or the Crystallography Open Database and relaxing it with the learned potential PET-OMat"}, "ground_state": {"method": "r²SCAN+rVV10", "program": "dft", "energy_above_hull_meV_per_atom": 24}, "notes_on_the_results": {"notes": ["By their coarse meshes of k-points, the list's energies can be several meV off.", "The crystal lies 24 meV per atom above another structure of this formula, one built by analogy with a form of CsOsCl₆, in space group C2/c.", "Spins are opposed in all of the Os–Os pairs at 6.11 Å and in none at 7.79 Å. The spins form alternating (001) layers, 2.8 Å apart. With its spins parallel, the net moment is 3.00 μB per formula unit, which counts the spin outside the spheres too.", "This is the lowest state found from eight collinear starts. The list's distances and energies, per Os, are from rougher runs with fewer k-points, on the structure relaxed from parallel spins. With the full k-points, and relaxed only where that promised a gain, this state lies 31 meV per Os below parallel spins. Relaxing this order promised next to no gain, so its structure is the one to which the parallel start relaxed. The list leaves out the state without moments, which lies at +855."]}}